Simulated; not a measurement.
{"formula": "Tl3Pu2TiTe6", "space_group": "C2/m", "property": "refractive index and optical absorption", "method": {"name": "r²SCAN+rVV10 by independent particles, moved to HSE06's gap, without excitons, local fields, phonons or spin–orbit coupling", "program": "dft", "known_error": "In our test on PbTe, whose gap spin–orbit coupling nearly closes, this method falsely made it a solar cell of 28% efficiency."}, "notes": ["Spin–orbit coupling, which is left out, splits a partly filled f shell, and may change the gap and this spectrum markedly.", "HSE06 can hold up moments and open a false gap in a compound that is really a metal, as many with one d electron or a mixed valence are.", "The onsets share the error of HSE06's gap. We have no test on such magnets, and in our tests on four magnetic dioxides of actinides HSE06 missed the measured gap by 0.3 eV on average.", "Coordinates of k are in the reciprocal axes of the conventional cell.", "The remaining notes are on the crystal's structure and ground state.", "A partly filled 5f shell has several states in r²SCAN, and a calculation can end in one that is up to 0.1 eV per atom above the lowest, with another gap and another ranking of the magnetic orders.", "r²SCAN+rVV10 can choose the wrong magnetic order, or give one to a crystal that really has none."], "caution": "Some of these results are doubtful; see the notes after them.", "structure": {"cell": {"a": 7.581, "b": 13.209, "c": 8.398, "beta": 107.92}, "sites": [["Tl", "2a", 0, 0, 0], ["Tl", "4g", 0, 0.3231, 0], ["Pu", "4h", 0, 0.1634, 0.5], ["Ti", "2d", 0, 0.5, 0.5], ["Te", "4i", 0.264, 0, 0.7204], ["Te", "8j", 0.2228, 0.3454, 0.7074]], "relaxed_in": "r²SCAN+rVV10", "starting_structure": "a calculated one from the Alexandria database"}, "values": {"refractive_index_at_long_wavelengths": 3.24, "electronic_permittivity": 10.5, "refractive_index_at_589_nm": 3.32, "refractive_index_at_589_nm_by_polarisation": {"at 13° from a": 3.01, "along b": 3.33, "at 31° from c": 3.6}, "birefringence_at_long_wavelengths": 0.155, "birefringence_at_589_nm": 0.589, "abbe_number": null, "onset_of_direct_absorption_at_1_per_μm_eV": 1.26, "onset_above_band_gap_eV": 0.48, "onset_of_direct_absorption_at_10_per_μm_eV": 1.68, "direct_absorption_at_589_nm_per_μm": 15, "efficiency_of_an_ideal_solar_cell_0.5_μm_thick_by_direct_absorption_percent": 18.1}, "ground_state": {"method": "r²SCAN+rVV10", "program": "dft", "energy_above_hull_meV_per_atom": 23, "magnetic_order": "ferromagnetic"}, "notes_on_the_results": {"notes": ["Spin–orbit coupling takes much of r²SCAN+rVV10's gap, so this spectrum, which lacks it, may be far from the real one.", "Every transition is moved up by 0.81 eV, which makes the least direct gap 1.07 eV, as in HSE06. The band gap in HSE06 is 0.78 eV, and without a phonon or the flip of a spin nothing is absorbed between the two.", "The transition across r²SCAN+rVV10's least direct gap, at the zone-boundary point k = (0, 0, 0.5), is forbidden or nearly so: its Kane energy 2|p|²/m is under 0.01 eV. The first transition at that point whose mean Kane energy is 1 eV or more lies 1.62 eV higher.", "Some polarisation reaches 1 per μm at 1.17 eV, and at 1.30 eV all of them do, a spread of 0.13 eV. The first polarisation lies along b and the last at 47° from a, 90° apart.", "Up to 8 eV, the mean ε₂, smoothed by 0.1 eV, has a peak of 16 at 4.9 eV.", "Light of 589 nm lies above the direct gap, so the index there is the real part of a complex one, which we haven't tested and which can change fast with the wavelength. The mean index doesn't rise from 656 nm to 486, where it is 3.49 and 3.47, so it has no Abbe number.", "Sunlight (AM1.5G) offers 55.6 mA/cm² above the band gap of 0.78 eV, of which a film 500 nm thick on a mirror, with no reflection at its front, absorbs 39.9 by direct transitions. With only the radiative loss of a perfect absorber with that gap, a film's efficiency would be 18.1%. That is as uncertain as the absorption near the edge.", "The shift exceeds the gap that it corrects, so the strength of the absorption near the edge is uncertain. Where that absorption is strong, the index is uncertain too, even at long wavelengths. In a magnet one shift for all transitions is crude, and those within an ion's own shell, which colour many such crystals, are missing. With Tl and Pu, spin–orbit coupling could lower the edge by anything from almost nothing to about 1.2 eV, and no value from this spectrum is corrected for that. If p, d or f levels of Tl, Pu and Te form a band edge, spin–orbit coupling mixes them, which can brighten a weak or forbidden transition, though not one that parity forbids, and can shrink the spread between polarisations. r²SCAN+rVV10 misplaces the f levels of Pu, so the transitions from or to them are unreliable.", "The remaining notes are on the crystal's structure and ground state.", "The ground state's moments on plutonium are the spins alone, without the orbital moments that spin–orbit coupling brings. The real moments on plutonium, and their order, may be quite different, or they may vanish.", "Calculated moments can open a gap as narrow as this crystal's in one that is really a metal, as r²SCAN's do in TaSe₂, though a real gap may also be wider."]}, "run_times": {"this_property": ["HSE06 single point with band energies, 2 runs (12 atoms, 3×3×3 k-mesh, bands at 9 k-points, spin-polarised): 14 to 33 min each on 16 vCPUs (Intel Xeon).", "PBEsol+U single point, 2 runs (12 atoms, 8 k-points, spin-polarised): 1.7 to 8.2 min each on 4 vCPUs (Intel Xeon).", "PBEsol+U search for the lowest filling of the orbitals (12 atoms, 8 k-points, spin-polarised, light settings): 8.9 min on 4 vCPUs (Intel Xeon).", "r²SCAN+rVV10 single point with independent-particle optics, 2 runs (12 atoms, 144 k-points, spin-polarised): 3.0 min (1 k-point for the optics, 46 empty bands) and 23 min (98 empty bands, k·p interpolation between the k-points) on 16 vCPUs (Intel Xeon).", "Together these used 21 vCPU-hours."]}}